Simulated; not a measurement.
{"formula": "MgTe", "space_group": "Pmmn", "property": "effective masses", "method": {"name": "r²SCAN+rVV10 without spin–orbit coupling or phonons, as the bare bands' conductivity masses, averaged over each edge's carriers at 300 K", "program": "The DFT code and BoltzTraP2 26.3.1", "known_error": "In our tests against HSE06 with spin–orbit coupling, r²SCAN's mean masses were 8% off for the electrons of 12 semiconductors and 13% off for the holes of nine, which were mostly too light."}, "notes": ["A carrier's mass is the harmonic mean over directions.", "The distance to the next band is the least at one k-point, among the states within 0.1 eV of the edge.", "Spin–orbit coupling on its heavy atoms can change the masses markedly.", "The remaining notes are on the crystal's structure and ground state.", "The gap in r²SCAN+rVV10 is typically 20 to 30% too narrow, by our tests.", "With spin–orbit coupling a gap in r²SCAN+rVV10 is usually too narrow, so it needn't be nearer the real one than the gap without."], "caution": "The crystal's structure or ground state is in some doubt; see the notes after the results.", "values": {"electron_mass_mₑ": 0.24, "electron_masses_by_direction_mₑ": {"along b": 0.2, "along a": 0.25, "along c": 0.31}, "electron_density_of_states_mass_mₑ": 0.24, "effective_density_of_conduction_states_at_300_K_per_cm3": 2.9e+18, "conduction_bottom_at": "Γ", "distance_to_the_next_conduction_band_eV": 0.07, "hole_mass_mₑ": 0.95, "hole_masses_by_direction_mₑ": {"along a": 0.39, "along c": 2.1, "along b": 8.7}, "hole_density_of_states_mass_mₑ": 1.7, "effective_density_of_valence_states_at_300_K_per_cm3": 5.5e+19, "valence_top_at": "Γ", "distance_to_the_next_valence_band_eV": 0.0}, "structure": {"origin_choice": 2, "cell": {"a": 4.537, "b": 14.079, "c": 6.589}, "sites": [["Mg", "2a", 0.25, 0.25, 0.0565], ["Mg", "4e", 0.25, 0.5986, 0.4511], ["Te", "2b", 0.25, 0.75, 0.1831], ["Te", "4e", 0.25, 0.0892, 0.3012]], "relaxed_in": "r²SCAN+rVV10", "starting_structure": "a calculated one from the Alexandria database"}, "ground_state": {"method": "r²SCAN+rVV10", "program": "dft", "energy_above_hull_meV_per_atom": 75, "magnetic_order": "none"}, "notes_on_the_results": {"notes": ["The remaining notes are on the crystal's structure and ground state.", "The crystal lies 75 meV per atom above another structure of this formula, a measured one (COD 1538744) in space group P6_3mc."]}, "run_times": {"this_property": ["r²SCAN+rVV10 single point with band energies, 6 runs (12 atoms, 24 k-points): from 7 s (bands at 36 k-points) to 21 s (bands at 320 k-points) on 16 vCPUs (AMD EPYC), summing to 88 s.", "BoltzTraP2, band interpolation and Boltzmann transport (12 atoms, 7 bands, 617 irreducible k-points): 15 s on 4 vCPUs (AMD EPYC).", "Together these used 24 vCPU-minutes."]}}